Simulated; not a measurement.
{"series": "Core levels of the products of the adsorption of NiCp2 on the metals, nitrides and oxides that meet in selective deposition", "what_changes": "the surface", "about": "These values are gathered from the members' own records, and the series may have further members that aren't given here. A pair of members is compared in the methods that have both. The methods disagree on it if two put it in opposite orders, each by more than any stated margin, and it's otherwise too close to tell if one is within that margin. Signs are counted likewise. A percentage is null where the mean size is within the margin. Agreement between methods doesn't show that they're right.", "quantities": [{"quantity": "Ni 2p3/2 binding energy from the Fermi level, in eV", "methods_and_checks": ["Plane-wave PAW DFT in VASP 6.6.1, as the difference of total energies with and without a core hole, corrected on a surface for the hole's periodic images. Each functional takes the same structure, which r²SCAN+rVV10 in our DFT code relaxed, mostly from a learned potential's proposal. Each element's binding energies are tied to one measured line, so the functionals' agreement on their size shows little, and it's their changes between members that test them. The runs have a frozen core, and on our test molecules r²SCAN's 2p shifts of Al, Si, P and S were on average 6 to 7% larger than all-electron PySCF's, by up to 0.6 eV, and some metals' were off by as large a share or more. A small shift whose initial- and final-state parts nearly cancel can be off by a larger one. A member with unlike atoms of an element gives the sort that its note names. Unless the quantity names an element, that atom can be of another element from one member to the next, as the one that binds comes first. Outside metals each face has its own zero, its vacuum level, so a change of binding energy between faces includes that of their potentials, and spectra wouldn't show it as it stands. Members can differ in their site and coverage, and their own records have the known errors."], "members": [{"member": "bare Mo(110)", "note": "2p3/2 of Ni in C10H9Ni, bonded to 4 C, and to 4 Mo of the surface; its sort is unchecked against measurements", "r²SCAN": 853.21, "RPBE": 853.21, "PBEsol": 853.21}, {"member": "bare TiN(100)", "note": "2p3/2 of Ni in C5H5Ni, bonded to 5 C, and to N of the surface; its sort is unchecked against measurements", "r²SCAN": 852.7, "RPBE": 852.71, "PBEsol": 852.74}], "agreement": {"margin": 0.1, "all methods": {"on_each_member's_sign": {"agree": 2, "disagree": 0}, "on_each_pair's_order": {"agree": 1, "disagree": 0}}, "RPBE against r²SCAN": {"on_each_member's_sign": {"agree": 2, "disagree": 0}, "on_each_pair's_order": {"agree": 1, "disagree": 0}, "mean_difference": 0.005, "mean_absolute_difference_as_percent_of_the_mean_size": 0.0, "mean_absolute_difference_in_changes_between_members_as_percent_of_their_mean_size": 2.0}, "PBEsol against r²SCAN": {"on_each_member's_sign": {"agree": 2, "disagree": 0}, "on_each_pair's_order": {"agree": 1, "disagree": 0}, "mean_difference": 0.02, "mean_absolute_difference_as_percent_of_the_mean_size": 0.0, "mean_absolute_difference_in_changes_between_members_as_percent_of_their_mean_size": 7.8}}}, {"quantity": "C 1s binding energy from the Fermi level, in eV", "methods_and_checks": ["Plane-wave PAW DFT in VASP 6.6.1, as the difference of total energies with and without a core hole, corrected on a surface for the hole's periodic images. Each functional takes the same structure, which r²SCAN+rVV10 in our DFT code relaxed, mostly from a learned potential's proposal. Each element's binding energies are tied to one measured line, so the functionals' agreement on their size shows little, and it's their changes between members that test them. The runs have a frozen core, and on our test molecules r²SCAN's 2p shifts of Al, Si, P and S were on average 6 to 7% larger than all-electron PySCF's, by up to 0.6 eV, and some metals' were off by as large a share or more. A small shift whose initial- and final-state parts nearly cancel can be off by a larger one. A member with unlike atoms of an element gives the sort that its note names. Unless the quantity names an element, that atom can be of another element from one member to the next, as the one that binds comes first. Outside metals each face has its own zero, its vacuum level, so a change of binding energy between faces includes that of their potentials, and spectra wouldn't show it as it stands. Members can differ in their site and coverage, and their own records have the known errors."], "members": [{"member": "bare Mo(110)", "note": "1s of C in C10H9Ni, bonded to 2 C, and to 3 Mo of the surface; its sort is unchecked against measurements", "r²SCAN": 283.61, "RPBE": 283.68, "PBEsol": 283.88}, {"member": "bare TiN(100)", "note": "1s of C in C5H5, bonded to H and 2 C, and to Ti of the surface; its sort is unchecked against measurements", "r²SCAN": 284.1, "RPBE": 284.04, "PBEsol": 284.09}], "agreement": {"margin": 0.1, "all methods": {"on_each_member's_sign": {"agree": 2, "disagree": 0}, "on_each_pair's_order": {"agree": 1, "disagree": 0}}, "RPBE against r²SCAN": {"on_each_member's_sign": {"agree": 2, "disagree": 0}, "on_each_pair's_order": {"agree": 1, "disagree": 0}, "mean_difference": 0.005, "mean_absolute_difference_as_percent_of_the_mean_size": 0.0, "mean_absolute_difference_in_changes_between_members_as_percent_of_their_mean_size": 26.5}, "PBEsol against r²SCAN": {"on_each_member's_sign": {"agree": 2, "disagree": 0}, "on_each_pair's_order": {"agree": 1, "disagree": 0}, "mean_difference": 0.13, "mean_absolute_difference_as_percent_of_the_mean_size": 0.0, "mean_absolute_difference_in_changes_between_members_as_percent_of_their_mean_size": 57.1}}}, {"quantity": "shift from the substrate's own line, of a surface atom that the species has changed, in eV", "methods_and_checks": ["Plane-wave PAW DFT in VASP 6.6.1, as the difference of total energies with and without a core hole, corrected on a surface for the hole's periodic images. Each functional takes the same structure, which r²SCAN+rVV10 in our DFT code relaxed, mostly from a learned potential's proposal. Each element's binding energies are tied to one measured line, so the functionals' agreement on their size shows little, and it's their changes between members that test them. The runs have a frozen core, and on our test molecules r²SCAN's 2p shifts of Al, Si, P and S were on average 6 to 7% larger than all-electron PySCF's, by up to 0.6 eV, and some metals' were off by as large a share or more. A small shift whose initial- and final-state parts nearly cancel can be off by a larger one. A member with unlike atoms of an element gives the sort that its note names. Unless the quantity names an element, that atom can be of another element from one member to the next, as the one that binds comes first. Outside metals each face has its own zero, its vacuum level, so a change of binding energy between faces includes that of their potentials, and spectra wouldn't show it as it stands. Members can differ in their site and coverage, and their own records have the known errors."], "members": [{"member": "bare Mo(110)", "note": "3d5/2 of surface Mo bonded to H and 10 Mo, and to C of the species; its sort is unchecked against measurements", "r²SCAN": -0.19, "RPBE": -0.2, "PBEsol": -0.2}, {"member": "bare TiN(100)", "note": "2p3/2 of surface Ti bonded to 5 N, and to C of the species; its sort is unchecked against measurements", "r²SCAN": 0.22, "RPBE": 0.17, "PBEsol": 0.17}, {"member": "Si(100)-(2×1), with one H on each dimer atom", "note": "2p3/2 of surface Si bonded to H and 2 Si, and to C of the species; its sort is unchecked against measurements", "r²SCAN": 0.34, "HSE06": 0.34, "PBEsol": 0.26}, {"member": "α-cristobalite SiO₂(101) with 2.4 OSiMe₃ and 2.4 OH per nm²", "note": "2p3/2 of surface Si bonded to O and 2 C, and to C of the species; its sort is unchecked against measurements", "r²SCAN": -2.48, "HSE06": -2.49, "PBEsol": -2.28}], "agreement": {"margin": 0.1, "all methods": {"on_each_member's_sign": {"agree": 4, "disagree": 0}, "on_each_pair's_order": {"agree": 5, "disagree": 0, "too_close_to_tell": 1}}, "PBEsol against r²SCAN": {"on_each_member's_sign": {"agree": 4, "disagree": 0}, "on_each_pair's_order": {"agree": 5, "disagree": 0, "too_close_to_tell": 1}, "mean_difference": 0.015, "mean_absolute_difference_as_percent_of_the_mean_size": 10.5, "mean_absolute_difference_in_changes_between_members_as_percent_of_their_mean_size": 9.9}, "RPBE against r²SCAN": {"on_each_member's_sign": {"agree": 2, "disagree": 0}, "on_each_pair's_order": {"agree": 1, "disagree": 0}, "mean_difference": -0.03, "mean_absolute_difference_as_percent_of_the_mean_size": 14.6, "mean_absolute_difference_in_changes_between_members_as_percent_of_their_mean_size": 9.8}, "HSE06 against r²SCAN": {"on_each_member's_sign": {"agree": 2, "disagree": 0}, "on_each_pair's_order": {"agree": 1, "disagree": 0}, "mean_difference": -0.005, "mean_absolute_difference_as_percent_of_the_mean_size": 0.4, "mean_absolute_difference_in_changes_between_members_as_percent_of_their_mean_size": 0.4}}}, {"quantity": "Ni 2p3/2 binding energy from the clean face's vacuum level, in eV", "methods_and_checks": ["Plane-wave PAW DFT in VASP 6.6.1, as the difference of total energies with and without a core hole, corrected on a surface for the hole's periodic images. Each functional takes the same structure, which r²SCAN+rVV10 in our DFT code relaxed, mostly from a learned potential's proposal. Each element's binding energies are tied to one measured line, so the functionals' agreement on their size shows little, and it's their changes between members that test them. The runs have a frozen core, and on our test molecules r²SCAN's 2p shifts of Al, Si, P and S were on average 6 to 7% larger than all-electron PySCF's, by up to 0.6 eV, and some metals' were off by as large a share or more. A small shift whose initial- and final-state parts nearly cancel can be off by a larger one. A member with unlike atoms of an element gives the sort that its note names. Unless the quantity names an element, that atom can be of another element from one member to the next, as the one that binds comes first. Outside metals each face has its own zero, its vacuum level, so a change of binding energy between faces includes that of their potentials, and spectra wouldn't show it as it stands. Members can differ in their site and coverage, and their own records have the known errors."], "members": [{"member": "Si(100)-(2×1), with one H on each dimer atom", "note": "2p3/2 of Ni in C10H10Ni, bonded to 8 C; its sort is unchecked against measurements", "r²SCAN": 858.27, "HSE06": 858.69, "PBEsol": 858.17}, {"member": "α-cristobalite SiO₂(101) with 2.4 OSiMe₃ and 2.4 OH per nm²", "note": "2p3/2 of Ni in C10H10Ni, bonded to 8 C; its sort is unchecked against measurements", "r²SCAN": 858.51, "HSE06": 858.96, "PBEsol": 858.4}], "agreement": {"margin": 0.1, "all methods": {"on_each_member's_sign": {"agree": 2, "disagree": 0}, "on_each_pair's_order": {"agree": 1, "disagree": 0}}, "HSE06 against r²SCAN": {"on_each_member's_sign": {"agree": 2, "disagree": 0}, "on_each_pair's_order": {"agree": 1, "disagree": 0}, "mean_difference": 0.435, "mean_absolute_difference_as_percent_of_the_mean_size": 0.1, "mean_absolute_difference_in_changes_between_members_as_percent_of_their_mean_size": 12.5}, "PBEsol against r²SCAN": {"on_each_member's_sign": {"agree": 2, "disagree": 0}, "on_each_pair's_order": {"agree": 1, "disagree": 0}, "mean_difference": -0.105, "mean_absolute_difference_as_percent_of_the_mean_size": 0.0, "mean_absolute_difference_in_changes_between_members_as_percent_of_their_mean_size": 4.2}}}, {"quantity": "C 1s binding energy from the clean face's vacuum level, in eV", "methods_and_checks": ["Plane-wave PAW DFT in VASP 6.6.1, as the difference of total energies with and without a core hole, corrected on a surface for the hole's periodic images. Each functional takes the same structure, which r²SCAN+rVV10 in our DFT code relaxed, mostly from a learned potential's proposal. Each element's binding energies are tied to one measured line, so the functionals' agreement on their size shows little, and it's their changes between members that test them. The runs have a frozen core, and on our test molecules r²SCAN's 2p shifts of Al, Si, P and S were on average 6 to 7% larger than all-electron PySCF's, by up to 0.6 eV, and some metals' were off by as large a share or more. A small shift whose initial- and final-state parts nearly cancel can be off by a larger one. A member with unlike atoms of an element gives the sort that its note names. Unless the quantity names an element, that atom can be of another element from one member to the next, as the one that binds comes first. Outside metals each face has its own zero, its vacuum level, so a change of binding energy between faces includes that of their potentials, and spectra wouldn't show it as it stands. Members can differ in their site and coverage, and their own records have the known errors."], "members": [{"member": "Si(100)-(2×1), with one H on each dimer atom", "note": "1s of C in C10H10Ni, bonded to H and 2 C, and to Si of the surface; its sort is unchecked against measurements", "r²SCAN": 288.95, "HSE06": 288.98, "PBEsol": 289.05}, {"member": "α-cristobalite SiO₂(101) with 2.4 OSiMe₃ and 2.4 OH per nm²", "note": "1s of C in C10H10Ni, bonded to H and 2 C, and to Si of the surface; its sort is unchecked against measurements", "r²SCAN": 288.52, "HSE06": 288.6, "PBEsol": 288.65}], "agreement": {"margin": 0.1, "all methods": {"on_each_member's_sign": {"agree": 2, "disagree": 0}, "on_each_pair's_order": {"agree": 1, "disagree": 0}}, "HSE06 against r²SCAN": {"on_each_member's_sign": {"agree": 2, "disagree": 0}, "on_each_pair's_order": {"agree": 1, "disagree": 0}, "mean_difference": 0.055, "mean_absolute_difference_as_percent_of_the_mean_size": 0.0, "mean_absolute_difference_in_changes_between_members_as_percent_of_their_mean_size": 11.6}, "PBEsol against r²SCAN": {"on_each_member's_sign": {"agree": 2, "disagree": 0}, "on_each_pair's_order": {"agree": 1, "disagree": 0}, "mean_difference": 0.115, "mean_absolute_difference_as_percent_of_the_mean_size": 0.0, "mean_absolute_difference_in_changes_between_members_as_percent_of_their_mean_size": 7.0}}}]}